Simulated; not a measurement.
{"formula": "MnNi4Al", "space_group": "C2/m", "property": "Bader charges", "method": {"name": "r²SCAN, with Bader's analysis of the density", "program": "our DFT code", "known_error": "In our tests on over 100 crystals, our DFT code's and VASP's mean charges of an element differed by 0.01 e in the median, and by about 0.3 e at most, in perchlorates, where our DFT code's match a calculation with all the electrons."}, "notes": ["Sites are numbered by element in the order of the structure's list, and are given only where an element's atoms differ by 0.05 e or more.", "A Bader charge is not an oxidation state: in a salt it's usually smaller, and in an alloy it also counts how the atoms share the space.", "Our own script averages the atoms' charges, and gives any maximum of the density on a bond between two like atoms of a non-metal or metalloid to those atoms.", "Electrons between the atoms, as in an electride, count as an atom's unless the density has a maximum there.", "The remaining notes are on the crystal's structure and ground state.", "r²SCAN can give a metal moments that are too large, or that the real one lacks, and can choose the wrong order."], "values": {"mean_charges_e": {"Mn": 0.5, "Ni": -0.6, "Al": 1.91}, "charges_of_unlike_sites_e": {"Ni1": -0.55, "Ni2": -0.66}, "mean_basin_volumes_Å3": {"Mn": 10.7, "Ni": 12.9, "Al": 5.6}}, "structure": {"cell": {"a": 8.085, "b": 3.413, "c": 5.189, "beta": 108.38}, "sites": [["Mn", "2a", 0, 0, 0], ["Ni", "4i", 0.3321, 0, 0.1661], ["Ni", "4i", 0.3345, 0, 0.6648], ["Al", "2c", 0, 0, 0.5]], "relaxed_in": "r²SCAN", "starting_structure": "a calculated one from the Alexandria database"}, "ground_state": {"method": "r²SCAN", "program": "our DFT code", "energy_above_hull_meV_per_atom": 88, "magnetic_order": "antiferromagnetic"}, "run_times": {"this_property": ["Our DFT code, r²SCAN single point with Bader charges (12 atoms, 600 k-points, spin-polarised): 63 s on 16 vCPUs (AMD EPYC)."]}}